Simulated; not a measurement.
{"formula": "As2Se2S", "space_group": "C2/m", "property": "point defect", "of": {"defect": "S on As's site", "site": ["As", "4i", 0.1076, 0, 0.4223]}, "method": {"name": "DD-RSH-CAM supercell at one k-point, with the atoms held where r²SCAN+rVV10 left them after a search in PBEsol, and corrected for its size", "program": "VASP 6.6.1, with our DFT code for the band gap and the permittivities, and pydefect 0.10.1 for the correction", "known_error": "This sort of defect wasn't checked systematically, but donors' levels deeper than 0.1 eV were 0.4 eV from measured ones on average, and anion vacancies' 0.2 eV."}, "notes": ["Charges from +1 to −3 were calculated, in a supercell of 50 atoms whose images lie 9.5 Å apart. There, at one mean-value k-point, away from Γ, VASP relaxed 21 defect structures with PBEsol, and then, with r²SCAN+rVV10, the best at each charge that the defect held. A relaxation stops, often at its first step in the second functional, once it is predicted to gain under 4 meV more in the first or 8 meV in the second, and that gain is counted. One that runs out of steps may have up to 50 meV left. The size correction (after Kumagai and Oba) uses a static permittivity of 11 to 180 by axis. Of two sites it is on the one that is lowest at a charge of +1, by 0.29 eV in PBEsol. Its other charges were started only there, and on another site its levels may differ.", "Only the nearest neighbours are listed, so longer bonds may be left out."], "caution": "Some of these results are doubtful; see the notes after them.", "values": {"host_band_gap_eV": 1.03, "stable_charges": [1, 0, -1, -3], "transition_levels": [{"charges": "+1/0", "above_valence_band_eV": 0.21, "below_conduction_band_eV": 0.82}, {"charges": "0/-1", "above_valence_band_eV": 0.24, "below_conduction_band_eV": 0.79}, {"charges": "-1/-3", "above_valence_band_eV": 0.74, "below_conduction_band_eV": 0.29}]}, "structure": {"cell": {"a": 13.73, "b": 3.672, "c": 9.455, "beta": 95.85}, "sites": [["As", "4i", 0.1076, 0, 0.4223], ["As", "4i", 0.2938, 0, 0.8689], ["Se", "4i", 0.2672, 0, 0.3302], ["Se", "4i", 0.4758, 0, 0.7204], ["S", "4i", 0.1431, 0, 0.9568]], "relaxed_in": "r²SCAN+rVV10", "starting_structure": "a calculated one, made by putting other elements into a structure from the Materials Project or the Crystallography Open Database and relaxing it with the learned potential PET-OMat"}, "ground_state": {"method": "r²SCAN+rVV10", "program": "our DFT code", "energy_above_hull_meV_per_atom": 36, "magnetic_order": "none"}, "notes_on_the_results": {"notes": ["VASP then ran DD-RSH-CAM on five of the defect's structures and on the perfect cell, with the atoms held. Those are the states that were stable in r²SCAN or might become so, and the hybrid hasn't tested any other charge. The valence-band top is the perfect cell's highest level, moved by r²SCAN's step from its k-point to the true top, and the gap of 1.0 eV is DD-RSH-CAM's by our DFT code. DD-RSH-CAM's share of exact exchange falls from 100% at short range to 7% at long range, which is the inverse of the crystal's electronic permittivity, and is half way between at 0.4 Å.", "As the Fermi level rises through the gap, the defect's charge goes from +1 to 0, then −1, then −3. (+1/0) lies 0.21 eV above the valence-band top and 0.82 eV below the conduction-band bottom. (0/−1) lies 0.24 eV above the valence-band top and 0.79 eV below the conduction-band bottom. (−1/−3) lies 0.74 eV above the valence-band top and 0.29 eV below the conduction-band bottom. It takes more than one electron at once (negative U), and there the charge −2 lies 0.39 eV higher.", "Counting from the valence-band top, the study from r²SCAN+rVV10's energies, in HSE06's gap of 1.1 eV, has (+1/−1) at 0.23 eV; (−1/−3) at 0.73 eV. That puts (+1/−1) 0.88 eV and (−1/−3) 0.38 eV below HSE06's conduction-band bottom.", "At a charge of +1, it has 3 Se at 2.27 to 2.31 Å, where As had 3 Se at 2.44 to 2.49 Å, and lies 0.3 Å off the site. At a charge of 0, with one unpaired electron and 60% of the atoms' spin on one Se and one S, it has 2 Se at 2.19 to 2.26 Å, where As had 3 Se at 2.44 to 2.49 Å (of which 1 Se is now 3.01 Å away), and lies 0.5 Å off the site. At a charge of −1, it has 2 Se at 2.22 Å, where As had 3 Se at 2.44 to 2.49 Å (of which 1 Se is now 3.25 Å away), and lies 0.7 Å off the site. At a charge of −3, it has 1 Se at 2.21 Å and 1 As at 2.37 Å, where As had 3 Se at 2.44 to 2.49 Å (of which 2 Se are now 2.80 to 3.47 Å away), and lies 1.3 Å off the site.", "That near the conduction-band bottom, and at so high a charge, (−1/−3) may not lie in the gap at all, given the error of the correction for the cell's size.", "The charge 0 is stable by only 0.01 eV, which is within this method's error, so it may not be stable at all.", "The remaining notes are on the crystal's structure and ground state.", "Another structure of this formula, one from our own calculations in space group P1, whose strongest bonds, judged by their lengths, form layers, lies 34 meV per atom below the crystal.", "At its size, the gap in r²SCAN+rVV10 is typically 20 to 40% too narrow, by our tests, and can be under half the real one."]}, "run_times": {"this_property": ["Our DFT code, r²SCAN DFPT permittivity and Born charges with their ground state (10 atoms, 108 k-points, 525-point k-mesh for the density and further k-points of its own for the field's response): 2.8 min on 16 vCPUs (AMD EPYC).", "Our DFT code, RPA@r²SCAN dielectric matrix at one q-point with its ground state (10 atoms, 3 k-points, 989 empty bands, 150 eV screening cutoff): 20 s on 16 vCPUs (Intel Xeon).", "Our DFT code, DD-RSH-CAM single point (10 atoms, 81 k-points): 2.1 min on 16 vCPUs (AMD EPYC).", "Our DFT code, DD-RSH-CAM's screened stand-in single point with band energies (10 atoms, 81 k-points, bands at 10 k-points): 4.0 min on 16 vCPUs (AMD EPYC).", "Our DFT code, r²SCAN single point, 2 runs (10 atoms): 9 s (40 k-points) and 16 s (160 k-points) on 4 vCPUs (AMD EPYC).", "Our DFT code, r²SCAN single point with band energies (10 atoms, 108 k-points, bands at 159 k-points): 14 s on 16 vCPUs (AMD EPYC).", "Our DFT code, r²SCAN single point with band energies, 4 runs (10 atoms): from 14 s (108 k-points, bands at 20 k-points) to 19 s (96 k-points, bands at 4 k-points) on 4 vCPUs (AMD EPYC), summing to 66 s.", "Our DFT code, HSE06 single point with band energies (10 atoms, 81 k-points, bands at 10 k-points): 3.9 min on 16 vCPUs (AMD EPYC).", "Our DFT code, r²SCAN DFPT Γ-point phonons, permittivity and Born charges with their ground state (10 atoms, 108 k-points, 525-point k-mesh for the density and further k-points of its own for the field's response): 4.3 min on 16 vCPUs (AMD EPYC).", "Our DFT code, r²SCAN DFPT Γ-point phonons with their ground state (10 atoms, 432 k-points): 2.0 min on 16 vCPUs (AMD EPYC).", "pydefect, finite-size charge corrections, 26 runs: 2 to 4 s each on 4 vCPUs, summing to 87 s.", "Its runs, timed or not, include those on the perfect crystal, and the semilocal search for the defect's structures."]}}